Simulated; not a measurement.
{"formula": "NiPd2Pt", "space_group": "C2/m", "property": "plasma frequency and Fermi velocity", "method": {"name": "r²SCAN", "program": "The DFT code and BoltzTraP2 26.3.1", "known_error": "In our tests on 28 metals, its plasma frequencies missed the measured ones by 13% in the median and were mostly too high, most of all in the magnets Fe and FeSn, at 1.7 and 2.6 times the measured."}, "notes": ["BoltzTraP2 interpolated the bands from 2646 irreducible k-points. The sums over the Fermi surface are at 300 K, without spin–orbit coupling. The plasma frequency is Drude's, unscreened. All electrons are taken to have one mean free path λ, which isn't calculated. Correlations that make electrons heavier are left out.", "These are the figures of the magnetic order that is given, and can change much with that order.", "The remaining notes are on the crystal's structure and ground state.", "r²SCAN can give a metal moments that are too large, or that the real one lacks, and can choose the wrong order."], "caution": "The crystal's structure or ground state is in some doubt; see the notes after the results.", "structure": {"cell": {"a": 9.044, "b": 2.743, "c": 4.664, "beta": 101.78}, "sites": [["Ni", "2a", 0, 0, 0], ["Pd", "4i", 0.2583, 0, 0.7576], ["Pt", "2d", 0, 0.5, 0.5]], "relaxed_in": "r²SCAN", "starting_structure": "a calculated one from the Alexandria database"}, "values": {"plasma_frequency_eV": 5.47, "rms_fermi_velocity_1e5_m_per_s": 4.24, "resistivity_times_mean_free_path_1e-16_ohm_m2": 8.86, "lowest_plasma_frequency_eV": 4.53, "highest_plasma_frequency_eV": 6.48, "resistivity_times_mean_free_path_along_best_axis_1e-16_ohm_m2": 6.56, "resistivity_times_mean_free_path_along_worst_axis_1e-16_ohm_m2": 12.3, "spin_polarisation_of_current_percent": 16}, "ground_state": {"method": "r²SCAN", "program": "dft", "energy_above_hull_meV_per_atom": 47, "magnetic_order": "ferromagnetic"}, "notes_on_the_results": {"notes": ["The plasma frequency is 6.48 eV along b, 5.22 normal to the ab plane and 4.53 along a, with a root mean square of 5.47.", "The resistivity times λ is 6.56 × 10⁻¹⁶ Ω m² along b, 9.57 at 5° from the normal to the ab plane and 12.3 at 5° from a, with a harmonic mean of 8.86.", "The mean plasma frequency is 4.16 eV for the majority spin and 3.55 eV for the minority spin, which add in squares. In these sums the two spins have 0.20 and 0.70 states per eV and atom, with root-mean-square velocities of 6.76 and 3.13 × 10⁵ m/s. With one relaxation time, the current's spin polarisation is 16%, in favour of the majority spin.", "The remaining notes are on the crystal's structure and ground state.", "The crystal lies 47 meV per atom above another structure of this formula, one built by analogy with a form of CoPd₂Pt, in space group P4mm."]}, "run_times": {"this_property": ["r²SCAN single point with band energies, 9 runs (4 atoms, 3,888 k-points, spin-polarised): from 19 s (bands at 320 k-points) to 52 s (bands at 662 k-points) on 16 vCPUs, summing to 5.4 min.", "BoltzTraP2, band interpolation and Boltzmann transport, 3 runs (4 atoms, 16 bands): from 26 s (348 irreducible k-points) to 56 s (2,646 irreducible k-points) on 4 vCPUs (Intel Xeon), summing to 1.9 min.", "Together these used 94 vCPU-minutes."]}}